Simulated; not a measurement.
{"formula": "Li2CeCu2S4", "space_group": "C2/m", "property": "electric field gradients and quadrupole couplings", "method": {"name": "r²SCAN", "program": "dft", "known_error": "In our tests on 74 crystals, 83 quadrupole couplings of various elements lay typically 10% from the measured ones, and within 25% four times in five, though small ones can be far off."}, "notes": ["The gradients are for atoms at rest. Vzz is the tensor's principal value of largest size. A coupling is the size of eQVzz/h, for the isotope's tabulated quadrupole moment Q (Stone, IAEA, INDC(NDS)-0833, 2021). A site's number counts its element's sites in the structure's order.", "Spin–orbit coupling is left out, which can move the gradients at and beside Ce. In our tests it moved some heavy elements' by next to nothing, and Bi's in Bi₂Se₃ by over half.", "The remaining notes are on the crystal's structure and ground state.", "r²SCAN leaves the 4f electron of trivalent Ce at the Fermi level, which can make an insulator a metal. A partly filled 4f shell has several states in r²SCAN, and a calculation can end in one that is up to 0.1 eV per atom above the lowest.", "r²SCAN puts Cu's and Ag's filled d levels too high, so such a compound's gap is typically 0.6 to 1.1 eV too narrow, and can close."], "caution": "The crystal's structure or ground state is in some doubt; see the notes after the results.", "structure": {"cell": {"a": 13.853, "b": 3.792, "c": 7.558, "beta": 120.94}, "sites": [["Li", "4i", 0.1413, 0, 0.7191], ["Ce", "2a", 0, 0, 0], ["Cu", "4i", 0.325, 0, 0.6189], ["S", "4i", 0.228, 0, 0.257], ["S", "4i", 0.4848, 0, 0.2467]], "relaxed_in": "r²SCAN", "starting_structure": "a calculated one from the Alexandria database"}, "values": {"sites": {"Li": {"Vzz_1e21_V_per_m2": 0.179, "asymmetry": 0.21, "isotope": "7Li", "quadrupole_coupling_size_MHz": 0.173, "highest_NQR_line_MHz": 0.087}, "Ce": {"Vzz_1e21_V_per_m2": null}, "Cu": {"Vzz_1e21_V_per_m2": 0.54, "asymmetry": 0.28, "Vzz_axis": "towards a neighbouring S", "isotope": "63Cu", "quadrupole_coupling_size_MHz": 2.86, "highest_NQR_line_MHz": 1.45}, "S1": {"Vzz_1e21_V_per_m2": -4.69, "asymmetry": 0.31, "isotope": "33S", "quadrupole_coupling_size_MHz": 7.86, "highest_NQR_line_MHz": 4.0}, "S2": {"Vzz_1e21_V_per_m2": 4.24, "asymmetry": 0.1, "isotope": "33S", "quadrupole_coupling_size_MHz": 7.12, "highest_NQR_line_MHz": 3.57}}}, "ground_state": {"method": "r²SCAN", "program": "dft", "energy_above_hull_meV_per_atom": 41, "magnetic_order": "none"}, "notes_on_the_results": {"notes": ["In 10²¹ V/m², Vzz comes out as −4.84 (asymmetry 0.61) at Ce. That isn't given as a value, since the f shell may be partly filled, and this calculation can't be relied on for which of its orbitals are filled.", "By Löwdin's projections, Cu's d orbitals hold 9.75 electrons, and dxy + dx²−y² − (dxz + dyz)/2 − dz² is +0.03, with z along the axis of Vzz. These counts move charge from anions to cations, so they compare only between sites with like neighbours, and to about 0.03 electron. A positive imbalance makes Vzz more positive, but uneven p orbitals, which aren't counted, often outweigh it.", "The remaining notes are on the crystal's structure and ground state.", "Its Ce comes out tetravalent, with no moment, which is doubtful in a compound without N, O, F or Cl: in our tests Ce was trivalent in all 30 such compounds that had a gap and a measured structure, though most of their formulas ask for that. So the real crystal, if it exists, may have moments on Ce, and then a narrower gap or none, whatever the method's usual error."]}, "run_times": {"this_property": ["r²SCAN single point with electric field gradients (9 atoms, 240 k-points): 58 s on 4 vCPUs (Intel Xeon).", "r²SCAN single point (9 atoms, 240 k-points): 52 s on 4 vCPUs (Intel Xeon).", "Together these used 7.3 vCPU-minutes."]}}